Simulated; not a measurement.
{"formula": "K3LaBi2S6", "space_group": "C2/m", "property": "electric field gradients and quadrupole couplings", "method": {"name": "r²SCAN+rVV10", "program": "dft", "known_error": "In our tests on 74 crystals, 83 quadrupole couplings of various elements lay typically 10% from the measured ones, and within 25% four times in five, though small ones can be far off."}, "notes": ["The gradients are for atoms at rest. Vzz is the tensor's principal value of largest size. A coupling is the size of eQVzz/h, for the isotope's tabulated quadrupole moment Q (Stone, IAEA, INDC(NDS)-0833, 2021, and for Bi arXiv:2503.19488). A site's number counts its element's sites in the structure's order. The gradients are calculated with harder PAW data than usual, which can change the gradients at elements other than Bi by about a tenth.", "Spin–orbit coupling is left out, which can move the gradients at and beside Bi. In our tests it moved some heavy elements' by next to nothing, and Bi's in Bi₂Se₃ by over half.", "The remaining notes are on the crystal's structure and ground state.", "Without spin–orbit coupling, the gap in r²SCAN+rVV10 of a compound of Pb, Bi or Po can be far wider than the real one, as it is in PbTe and Bi₂Te₃.", "With spin–orbit coupling a gap in r²SCAN+rVV10 is usually too narrow, so it needn't be nearer the real one than the gap without."], "values": {"sites": {"K1": {"Vzz_1e21_V_per_m2": -1.49, "asymmetry": 0.1, "isotope": "39K", "quadrupole_coupling_size_MHz": 2.17, "highest_NQR_line_MHz": 1.09}, "K2": {"Vzz_1e21_V_per_m2": -1.38, "asymmetry": 0.14, "isotope": "39K", "quadrupole_coupling_size_MHz": 2.01, "highest_NQR_line_MHz": 1.01}, "La": {"Vzz_1e21_V_per_m2": 5.63, "asymmetry": 0.03, "isotope": "139La", "quadrupole_coupling_size_MHz": 28.0, "highest_NQR_line_MHz": 6.0}, "Bi": {"Vzz_1e21_V_per_m2": -0.81, "asymmetry": 0.08, "Vzz_axis": "at 56° to its shortest bond (to S)", "isotope": "209Bi", "quadrupole_coupling_size_MHz": 8.25, "highest_NQR_line_MHz": 1.37}, "S1": {"Vzz_1e21_V_per_m2": -6.41, "asymmetry": 0.15, "isotope": "33S", "quadrupole_coupling_size_MHz": 10.8, "highest_NQR_line_MHz": 5.4}, "S2": {"Vzz_1e21_V_per_m2": -6.44, "asymmetry": 0.17, "isotope": "33S", "quadrupole_coupling_size_MHz": 10.8, "highest_NQR_line_MHz": 5.43}}}, "structure": {"cell": {"a": 7.21, "b": 12.488, "c": 7.691, "beta": 108.22}, "sites": [["K", "2a", 0, 0, 0], ["K", "4g", 0, 0.3327, 0], ["La", "2d", 0, 0.5, 0.5], ["Bi", "4h", 0, 0.1667, 0.5], ["S", "4i", 0.2328, 0, 0.7137], ["S", "8j", 0.2403, 0.3307, 0.7132]], "relaxed_in": "r²SCAN+rVV10", "starting_structure": "a calculated one from the Alexandria database"}, "ground_state": {"method": "r²SCAN+rVV10", "program": "dft", "energy_above_hull_meV_per_atom": 0, "magnetic_order": "none"}, "notes_on_the_results": {"notes": ["By Löwdin's projections, Bi's p orbital along the axis of Vzz holds 0.72 electrons, and the two across it 0.70 each on average. These counts move charge from anions to cations, so they compare only between sites with like neighbours, and to about 0.03 electron. In our tests an imbalance of under 0.2 electron followed the gradient poorly."]}, "run_times": {"this_property": ["r²SCAN+rVV10 single point with electric field gradients (12 atoms, 5×5×5 k-mesh, 800 eV cutoff): 18 s on 16 vCPUs (AMD EPYC).", "r²SCAN+rVV10 single point (12 atoms, 5×5×5 k-mesh): 15 s on 16 vCPUs (Intel Xeon).", "Together these used 8.8 vCPU-minutes."]}}